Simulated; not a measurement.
{"formula": "W2RhB2", "space_group": "Immm", "property": "plasma frequency and Fermi velocity", "method": {"name": "r²SCAN", "program": "The DFT code and BoltzTraP2 26.3.1", "known_error": "In our tests on 28 metals, its plasma frequencies missed the measured ones by 13% in the median and were mostly too high, most of all in the magnets Fe and FeSn, at 1.7 and 2.6 times the measured."}, "notes": ["BoltzTraP2 interpolated the bands from 537 irreducible k-points. The sums over the Fermi surface are at 300 K, without spin–orbit coupling. The plasma frequency is Drude's, unscreened. All electrons are taken to have one mean free path λ, which isn't calculated. Correlations that make electrons heavier are left out."], "structure": {"cell": {"a": 3.215, "b": 4.737, "c": 7.307}, "sites": [["W", "4i", 0, 0, 0.3052], ["Rh", "2b", 0, 0.5, 0.5], ["B", "4g", 0, 0.3115, 0]], "relaxed_in": "r²SCAN", "starting_structure": "a calculated one from the Alexandria database"}, "values": {"plasma_frequency_eV": 4.34, "rms_fermi_velocity_1e5_m_per_s": 4.99, "resistivity_times_mean_free_path_1e-16_ohm_m2": 13.6, "lowest_plasma_frequency_eV": 3.51, "highest_plasma_frequency_eV": 5.2, "resistivity_times_mean_free_path_along_best_axis_1e-16_ohm_m2": 9.98, "resistivity_times_mean_free_path_along_worst_axis_1e-16_ohm_m2": 21.5}, "ground_state": {"method": "r²SCAN", "program": "dft", "energy_above_hull_meV_per_atom": 10, "magnetic_order": "none"}, "notes_on_the_results": {"notes": ["The plasma frequency is 5.20 eV along b, 4.16 along a and 3.51 along c, with a root mean square of 4.34. On their own k-mesh, these sums have 0.32 states per eV and atom at the Fermi level.", "The resistivity times λ is 9.98 × 10⁻¹⁶ Ω m² along b, 13.6 along a and 21.5 along c, with a harmonic mean of 13.6."]}, "run_times": {"this_property": ["r²SCAN single point with band energies, 3 runs (5 atoms, 864 k-points): from 12 s (bands at 244 k-points) to 14 s (bands at 320 k-points) on 4 vCPUs (AMD EPYC), summing to 40 s.", "BoltzTraP2, band interpolation and Boltzmann transport, 2 runs (5 atoms, 3 bands): 7 s (244 irreducible k-points) and 8 s (537 irreducible k-points) on 4 vCPUs (AMD EPYC).", "Together these used 3.7 vCPU-minutes."]}}